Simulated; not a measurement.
{"formula": "Os(NH3)4(NO)Cl3", "space_group": "I4mm", "property": "effective masses", "method": {"name": "r²SCAN+rVV10 without spin–orbit coupling or phonons, as the bare bands' conductivity masses, averaged over each edge's carriers at 300 K", "program": "The DFT code and BoltzTraP2 26.3.1"}, "notes": ["A carrier's mass is the harmonic mean over directions.", "The distance to the next band is the least at one k-point, among the states within 0.1 eV of the edge.", "A density-of-states mass gives the effective density of states at 300 K, and can lie under the conductivity mass where a band isn't parabolic.", "Spin–orbit coupling on its heavy atoms can change the masses markedly.", "The remaining notes are on the crystal's structure and ground state.", "In a crystal of molecules, the gap in r²SCAN+rVV10 was typically 35 to 45% narrower than by G₀W₀ in our tests.", "With spin–orbit coupling a gap in r²SCAN+rVV10 is usually too narrow, so it needn't be nearer the real one than the gap without."], "structure": {"cell": {"a": 7.341, "c": 8.322}, "sites": [["Os", "2a", 0, 0, 0.0154], ["O", "2a", 0, 0, 0.3632], ["N", "2a", 0, 0, 0.2233], ["N", "8c", 0.2038, 0.2038, 0.0018], ["H", "8c", 0.2318, 0.2318, 0.8847], ["H", "16e", 0.1621, 0.3218, 0.0566], ["Cl", "2a", 0, 0, 0.7347], ["Cl", "4b", 0, 0.5, 0.2409]], "relaxed_in": "r²SCAN+rVV10", "starting_structure": "a measured one from the Crystallography Open Database"}, "values": {"electron_mass_mₑ": 3.5, "electron_masses_by_direction_mₑ": {"in the ab plane": 9.0, "along c": 1.6}, "electron_density_of_states_mass_mₑ": 12, "effective_density_of_conduction_states_at_300_K_per_cm3": 1e+21, "conduction_bottom_at": "Γ", "distance_to_the_next_conduction_band_eV": 0.0, "hole_mass_mₑ": 9.0, "hole_masses_by_direction_mₑ": {"in the ab plane": 7.6, "along c": 14}, "hole_density_of_states_mass_mₑ": 6.8, "effective_density_of_valence_states_at_300_K_per_cm3": 4.5e+20, "valence_top_at": "Γ", "distance_to_the_next_valence_band_eV": 0.4}, "ground_state": {"method": "r²SCAN+rVV10", "program": "dft", "energy_above_hull_meV_per_atom": 63, "magnetic_order": "none"}, "notes_on_the_results": {"notes": ["Two bands meet at the conduction bottom, to within 5 meV."], "on_the_method": {"known_error": "We have no test on crystals of molecules or on bands as narrow as its electrons' and holes', whose masses depend strongly on the functional, and whose real carriers often hop as small polarons."}}, "run_times": {"this_property": ["r²SCAN+rVV10 single point with band energies, 5 runs (22 atoms, 45 k-points): from 9 s (bands at 36 k-points) to 57 s (bands at 320 k-points) on 16 vCPUs, summing to 2.1 min.", "BoltzTraP2, band interpolation and Boltzmann transport (22 atoms, 5 bands, 363 irreducible k-points): 7 s on 4 vCPUs (AMD EPYC).", "Together these used 35 vCPU-minutes."]}}